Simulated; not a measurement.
{"formula": "CoSbP", "space_group": "Pbca", "property": "relaxed structure and formation energy", "method": {"name": "r²SCAN", "program": "dft", "known_error": "On compounds other than oxides and halides in our tests, it missed measured formation enthalpies by 0.06 eV per atom and volumes by 1.6% on average. Its competing phases and elements may have used any of our builds. Put on one zero, their energies agreed within 0.13 meV per atom in nine of ten, but about one magnetic run in fifty ended in another state."}, "notes": ["A learned potential took the relaxation's first steps, and DFT finished it. No distortion of lower symmetry was looked for, except any that an order of spins or orbitals brings, so the crystal may be unstable against one.", "The values with spin–orbit coupling rest on a further run, with no atom moved. All the others leave it out.", "The hull is built from a list of measured and predicted phases of these elements, in the same method. Most of those were relaxed by a learned potential and then loosely by DFT, which in a few left the potential's cell as it was.", "In our tests the cohesive energies of 22 transition metals missed by 0.4 eV per atom on average, and a compound carries its elements' errors in proportion.", "Our list of phases has no other structure of this formula, so none was compared.", "r²SCAN puts the magnetic metals Cr, Fe and Co too low in energy beside many of their compounds, so one that has been made can seem unstable, most of all where that element is among its competing phases. In our tests, the formation energies of CoSb, Co₂P, Zr₂Co, HfCo₂, FeGe, FeSi and Cr₃Si lay about 0.1 to 0.2 eV per atom above measured ones, but those of Pt's alloys with Cr or Fe (CrPt₃, FePt, FePt₃ and Fe₃Pt) lay about as far below."], "caution": "Some of these results are doubtful; see the notes after them.", "values": {"formation_energy_eV_per_atom": -0.305, "energy_above_hull_meV_per_atom": 43, "cohesive_energy_eV_per_atom": 3.86, "band_gap_eV": 0.51, "gap_is_direct": false, "least_direct_gap_eV": 0.71, "density_g_per_cm3": 7.24, "volume_Å3_per_atom": 16.17, "magnetic_order": "none", "formation_energy_with_spin_orbit_eV_per_atom": -0.303, "band_gap_with_spin_orbit_eV": 0.5, "least_direct_gap_with_spin_orbit_eV": 0.71, "dimensions_of_bonding": 3, "is_polar": false, "nearest_neighbours_Å": {"Co–P": 2.19, "Sb–P": 2.55}, "neighbours": {"Co": "3 P (1 at 2.19, 1 at 2.22 and 1 at 2.24 Å), 3 Sb (1 at 2.57, 1 at 2.58 and 1 at 2.61 Å) and 1 Co at 2.62 Å", "Sb": "3 P (1 at 2.55, 1 at 3.11 and 1 at 3.15 Å) and 3 Co (1 at 2.57, 1 at 2.58 and 1 at 2.61 Å) [2 more P at 3.30 to 3.33 Å]", "P": "3 Co (1 at 2.19, 1 at 2.22 and 1 at 2.24 Å) and 3 Sb (1 at 2.55, 1 at 3.11 and 1 at 3.15 Å)"}, "shortest_distances_of_other_pairs_Å": {"Sb–Sb": 3.36}, "lowest_mixture_of_other_formulas": [{"formula": "CoSb3", "space_group": "Im-3", "share_of_atoms": 0.444, "formation_energy_eV_per_atom": -0.142, "structure_is_from": "the Materials Project"}, {"formula": "CoP2", "space_group": "P2_1/c", "share_of_atoms": 0.333, "formation_energy_eV_per_atom": -0.519, "structure_is_from": "the Materials Project"}, {"formula": "CoP", "space_group": "Pnma", "share_of_atoms": 0.222, "formation_energy_eV_per_atom": -0.505, "structure_is_from": "the Materials Project"}], "energy_above_that_mixture_meV_per_atom": 43}, "structure": {"cell": {"a": 5.939, "b": 5.973, "c": 10.941}, "sites": [["Co", "8c", 0.0149, 0.1168, 0.101], ["Sb", "8c", 0.1196, 0.0025, 0.3241], ["P", "8c", 0.1474, 0.7257, 0.5689]], "relaxed_in": "r²SCAN", "before_relaxation": {"source": "a calculated one from the Alexandria database", "space_group": "Pbca", "cell": {"a": 5.969, "b": 6.008, "c": 10.992}, "sites": [["Co", "8c", 0.0151, 0.1166, 0.1009], ["Sb", "8c", 0.1196, 0.0026, 0.324], ["P", "8c", 0.1503, 0.7249, 0.5691]]}}, "notes_on_the_results": {"notes": ["With a gap as narrow as this crystal's, r²SCAN can put the wrong valley lowest, as it does in Ge.", "Through its 3 P, Co shares an edge with 1 Co, and corners with 4 Co (Co–P–Co 131 to 133°) and 9 Sb. Through its 3 P, Sb shares an edge with 1 Sb, and corners with 9 Co and 4 Sb (Sb–P–Sb 80 to 172°).", "The formation energy is relative to ferromagnetic fcc Co (lower in r²SCAN than its usual form), rhombohedral Sb and black P (measured enthalpies usually start from red P or else from white P, which lies higher).", "No moments survive from a start with parallel spins.", "The band gap is indirect, from a point near k = (0, 0.22, 0.21) to Γ. At their nearest, the two edges' k-points lie 0.26 Å⁻¹ apart. The least direct gap lies at a point near k = (0, 0.17, 0.21). Here k is in the reciprocal axes of the conventional cell.", "Without spin–orbit coupling, a narrow gap in r²SCAN of a compound of Sb, Te, Hg or Tl can be too wide as well as too narrow."]}, "run_times": {"relaxation_and_ground_state": ["The learned potential PET-OMat, first guess at the structure, which DFT may not use (24 atoms): 13 s on 4 vCPUs (AMD EPYC).", "r²SCAN single point, 2 runs (24 atoms, 36 k-points): 28 s and 33 s (spin-polarised) on 4 vCPUs (Intel Xeon).", "r²SCAN single point, 2 runs (24 atoms): 12 s (128 k-points) and 13 s (100 k-points) on 16 vCPUs.", "r²SCAN relaxation (24 atoms, 48 k-points, 7 steps): 13 s on 16 vCPUs (AMD EPYC).", "r²SCAN single point with band energies, 4 runs (24 atoms, 64 k-points): from 16 s (bands at 25 k-points) to 32 s (bands at 95 k-points) on 16 vCPUs, summing to 88 s.", "r²SCAN+SOC single point with band energies (24 atoms, 36 k-points, bands at 14 k-points): 41 s on 16 vCPUs (Intel Xeon).", "Together these used 49 vCPU-minutes."]}}